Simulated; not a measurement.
{"material": "amorphous Al₇₈Si₂₂ oxynitride with 7% N", "family": "silicate glasses and oxynitrides", "design": {"base": "Al", "second": "Si", "second_percent": 22, "third": null, "third_percent": 0, "fourth": null, "fourth_percent": 0, "nitrogen": 7}, "nominal_atomic_percent": {"Al": 30.52, "N": 4.26, "O": 56.61, "Si": 8.61}, "method": "One cell of this glass, which learned potentials quenched from the melt and DFT then relaxed. One cell's values scatter about the glass's. Springs kept the hot anions from pairing. So fast a quench leaves more disorder than a real glass has, and the composition may really crystallise or unmix. VASP then calculated the cells in r²SCAN+rVV10 at one k-point, without spin. A cell counts as relaxed if no force is over 0.15 eV/Å. A learned potential proposes how the ions follow a strain or a field, and directions in which it slides are pinned. That can leave one cell's modulus a fifth too high. The moduli are Voigt's averages, an upper bound. Neighbours are counted within 1.32 times the cation's usual distance to its three nearest anions, and their means are over the cations. The mean bond length averages each kind of bond's median. The formation energy is from the elements' crystals and molecules, whose runs had their own cutoff and k-meshes, with no correction. The electrons' responses are plain r²SCAN's. The spectrum is of independent electrons on a finer mesh, with the empty bands raised by HSE06's shift. Tauc's line is fitted where α is 30,000 to 200,000 per cm, and no gap is given where it ends well below the cells' lowest transitions. The index is at 633 nm, from ε∞ in a finite field, with that spectrum's dispersion.", "check_against_measurements": {"summary": "Against measurements on dense films and bulk glasses of oxides and oxynitrides, this method's mean error, and its root-mean-square error in a change, were: density 1% low and 5% (45 cases); Young's modulus 18% low and 21% (29 cases); index 1% high and 3% (34 cases); dielectric constant κ 3% low and 37% (76 cases); Tauc gap 13% low and 23% (31 cases, and 1 with no value). Over amorphous materials of all sorts, they were 1% high and 2% for 50 bond lengths, and 1% high and 13% for 53 coordination numbers. No formation energy or thermal conductivity was compared.", "properties": {"density": {"bar": "met", "least_change_taken_as_resolved": "12%"}, "Young's modulus": {"bar": "missed, with an error in a change of 21% (23% among films), against a bar of 11% and 64% for predicting no change", "least_change_taken_as_resolved": "26%"}, "refractive index": {"bar": "missed, with an error in a change of 4.1% among films, against a bar of 3.5% and 19% for predicting no change", "least_change_taken_as_resolved": "7%"}, "dielectric constant κ": {"bar": "missed, with an error in a change of 37% (45% among films), against a bar of 15% and 90% for predicting no change", "least_change_taken_as_resolved": "45%"}, "Tauc gap": {"bar": "missed, with an error in a change of 23%, against a bar of 9% and 39% for predicting no change", "least_change_taken_as_resolved": "26%"}, "mean bond length": {"bar": "missed, with an error in a change of 2.7% among films, against a bar of 2% and 22% for predicting no change", "least_change_taken_as_resolved": "4%"}, "mean coordination number": {"bar": "missed, with an error in a change of 13% (15% among films), against a bar of 10% and 69% for predicting no change", "least_change_taken_as_resolved": "17%"}}}, "atoms_in_the_cell": {"Al": 31, "N": 5, "O": 57, "Si": 9}, "density_g_per_cm3": 2.869, "youngs_modulus_gpa": 107.585, "mean_coordination": 4.275, "mean_bond_length_angstrom": 1.771, "formation_energy_ev_per_atom": -2.962, "static_dielectric_constant": 7.097, "refractive_index": 1.649, "tauc_gap_ev": 5.635, "bulk_modulus_gpa": 93.489, "shear_modulus_gpa": 41.12, "electronic_dielectric_constant": 2.677, "hse06_gap_between_levels_at_gamma_ev": 4.916, "failures": [], "structure_from_the_learned_potential": {"cubic_cell_side_angstrom": 10.627, "positions_angstrom": {"Al": [[0.045, 6.31, 5.966], [7.123, 4.061, 9.117], [5.142, 10.475, 4.234], [8.484, 1.208, 0.252], [10.043, 4.906, 8.635], [7.068, 0.713, 6.547], [7.302, 6.064, 6.511], [7.987, 9.136, 5.2], [7.716, 6.58, 9.777], [3.016, 3.82, 2.307], [2.771, 5.746, 4.771], [0.25, 5.142, 3.112], [2.639, 6.87, 9.378], [9.965, 0.057, 8.853], [1.857, 8.614, 1.278], [3.629, 2.052, 4.846], [0.929, 2.459, 4.583], [6.942, 9.634, 9.035], [5.102, 7.921, 0.151], [1.916, 1.363, 7.48], [4.234, 4.802, 9.728], [9.415, 4.151, 0.599], [1.748, 3.341, 10.208], [5.249, 7.396, 5.169], [4.568, 0.205, 8.872], [9.994, 0.758, 5.908], [3.674, 8.053, 3.079], [8.8, 2.717, 3.15], [1.91, 10.082, 4.523], [0.016, 8.121, 3.353], [10.587, 6.842, 0.41]], "N": [[9.667, 6.593, 9.438], [1.903, 8.703, 3.241], [0.461, 4.969, 7.15], [9.231, 9.171, 3.849], [3.117, 4.775, 6.277]], "O": [[1.629, 9.399, 6.087], [10.209, 5.441, 1.523], [7.25, 3.414, 3.455], [2.208, 7.853, 8.104], [8.773, 3.718, 8.161], [5.191, 1.552, 3.745], [3.113, 0.304, 8.03], [4.851, 2.898, 5.809], [6.104, 2.045, 1.523], [9.95, 2.587, 5.85], [6.095, 0.095, 7.859], [5.312, 9.405, 9.777], [10.605, 8.111, 1.589], [4.069, 8.1, 6.251], [10.429, 9.056, 8.747], [4.312, 6.601, 9.866], [1.795, 10.138, 0.45], [0.114, 4.04, 10.033], [1.673, 7.149, 0.153], [9.002, 2.658, 1.366], [8.064, 4.876, 10.443], [0.632, 0.685, 4.673], [2.122, 2.248, 5.957], [7.273, 2.32, 9.888], [7.152, 5.73, 8.271], [10.296, 0.988, 10.329], [8.273, 0.059, 9.437], [1.604, 2.154, 0.865], [8.837, 1.145, 3.896], [9.53, 7.382, 6.764], [3.046, 4.173, 0.504], [2.553, 5.159, 8.9], [7.472, 2.374, 6.496], [7.032, 7.635, 5.609], [7.853, 8.199, 8.571], [1.984, 2.934, 8.425], [0.197, 0.849, 7.54], [4.085, 6.594, 4.008], [6.599, 10.345, 5.168], [8.477, 4.888, 5.88], [5.104, 8.793, 3.783], [8.644, 10.362, 6.474], [1.736, 6.934, 5.645], [10.399, 3.516, 3.556], [0.067, 0.346, 2.217], [3.486, 0.23, 4.729], [2.018, 5.139, 3.214], [5.654, 5.587, 5.955], [8.218, 0.057, 1.562], [4.682, 3.909, 2.79], [4.67, 1.569, 9.957], [5.05, 4.167, 8.15], [5.653, 4.046, 10.446], [3.787, 8.229, 1.342], [10.387, 6.466, 4.158], [6.735, 7.404, 0.296], [2.451, 2.631, 3.554]], "Si": [[9.202, 10.556, 2.837], [5.852, 2.82, 2.941], [5.804, 2.428, 0.011], [4.733, 4.315, 6.549], [2.001, 4.405, 7.49], [2.495, 8.155, 6.58], [8.703, 3.408, 6.525], [0.846, 0.73, 0.851], [9.476, 7.885, 8.317]]}}, "structure_relaxed_by_dft": {"cubic_cell_side_angstrom": 10.623, "positions_angstrom": {"Al": [[0.051, 6.321, 5.965], [7.113, 4.062, 9.103], [5.142, 10.468, 4.228], [8.474, 1.204, 0.259], [10.025, 4.903, 8.63], [7.052, 0.72, 6.533], [7.29, 6.058, 6.498], [7.988, 9.126, 5.208], [7.718, 6.584, 9.761], [3.011, 3.807, 2.307], [2.772, 5.739, 4.769], [0.243, 5.136, 3.111], [2.636, 6.852, 9.391], [9.951, 0.077, 8.843], [1.845, 8.618, 1.278], [3.625, 2.04, 4.842], [0.936, 2.445, 4.571], [6.936, 9.634, 9.016], [5.106, 7.923, 0.149], [1.906, 1.361, 7.471], [4.242, 4.798, 9.734], [9.41, 4.144, 0.597], [1.75, 3.359, 10.196], [5.251, 7.394, 5.154], [4.566, 0.211, 8.87], [9.976, 0.755, 5.887], [3.672, 8.047, 3.066], [8.796, 2.719, 3.161], [1.911, 10.067, 4.528], [0.016, 8.118, 3.35], [10.573, 6.844, 0.416]], "N": [[9.672, 6.601, 9.428], [1.905, 8.697, 3.234], [0.46, 4.974, 7.148], [9.237, 9.171, 3.861], [3.124, 4.773, 6.282]], "O": [[1.64, 9.389, 6.093], [10.201, 5.437, 1.522], [7.249, 3.419, 3.475], [2.208, 7.83, 8.112], [8.764, 3.71, 8.149], [5.189, 1.546, 3.745], [3.113, 0.312, 8.024], [4.846, 2.867, 5.823], [6.11, 2.054, 1.534], [9.949, 2.583, 5.842], [6.087, 0.11, 7.854], [5.31, 9.403, 9.764], [10.59, 8.124, 1.584], [4.085, 8.084, 6.266], [10.429, 9.076, 8.771], [4.314, 6.598, 9.865], [1.793, 10.146, 0.45], [0.111, 4.044, 10.026], [1.667, 7.142, 0.164], [8.99, 2.659, 1.376], [8.075, 4.879, 10.416], [0.637, 0.675, 4.672], [2.122, 2.247, 5.951], [7.277, 2.325, 9.89], [7.155, 5.735, 8.256], [10.283, 0.998, 10.324], [8.262, 0.062, 9.438], [1.592, 2.173, 0.862], [8.836, 1.147, 3.909], [9.552, 7.414, 6.758], [3.059, 4.168, 0.509], [2.557, 5.139, 8.907], [7.465, 2.377, 6.479], [7.025, 7.629, 5.606], [7.858, 8.204, 8.562], [1.978, 2.925, 8.42], [0.19, 0.851, 7.524], [4.079, 6.591, 4.005], [6.597, 10.333, 5.163], [8.478, 4.896, 5.877], [5.101, 8.786, 3.778], [8.631, 10.363, 6.476], [1.745, 6.927, 5.649], [10.399, 3.508, 3.558], [0.053, 0.36, 2.213], [3.485, 0.221, 4.727], [2.012, 5.121, 3.221], [5.656, 5.564, 5.941], [8.199, 0.052, 1.57], [4.673, 3.91, 2.81], [4.675, 1.569, 9.963], [5.07, 4.157, 8.154], [5.663, 4.054, 10.453], [3.784, 8.233, 1.331], [10.39, 6.464, 4.157], [6.738, 7.402, 0.288], [2.455, 2.608, 3.544]], "Si": [[9.19, 10.548, 2.845], [5.849, 2.825, 2.955], [5.809, 2.435, 0.021], [4.735, 4.297, 6.548], [1.999, 4.399, 7.486], [2.506, 8.141, 6.589], [8.701, 3.408, 6.509], [0.839, 0.743, 0.849], [9.488, 7.901, 8.317]]}}, "run_times": ["melt and quench on the learned potential PET-MAD-S 1.6 (with VASP's single points, to correct its pressure), 6 runs (97 to 102 atoms): 3,824 to 9,994 s each on 4 vCPUs (AMD EPYC, Intel Xeon).", "r²SCAN+rVV10 relaxation in VASP, 6 runs (97 to 102 atoms): 157 to 590 s each on 16 vCPUs (AMD EPYC, Intel Xeon).", "r²SCAN response to a field in VASP, 4 runs (97 to 102 atoms): 595 to 889 s each on 16 vCPUs (AMD EPYC, Intel Xeon).", "r²SCAN+rVV10 force constants in VASP, 4 runs (97 to 102 atoms): 311 to 530 s each on 16 vCPUs (AMD EPYC, Intel Xeon).", "r²SCAN+rVV10 elastic constants in VASP, 6 runs (97 to 102 atoms): 584 to 1,035 s each on 16 vCPUs (AMD EPYC).", "HSE06 levels in VASP, 4 runs (97 to 102 atoms): 117 to 137 s each on 16 vCPUs (AMD EPYC, Intel Xeon).", "r²SCAN optical spectrum in VASP, 4 runs (97 to 102 atoms): 285 to 444 s each on 16 vCPUs (AMD EPYC, Intel Xeon)."]}